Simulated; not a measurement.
{"formula": "CaIr4In2Ge4", "space_group": "I-42m", "property": "refractive index and optical absorption", "method": {"name": "r²SCAN by independent particles, moved to HSE06's gap, without excitons, local fields, phonons or spin–orbit coupling", "program": "dft", "known_error": "In our tests on 54 crystals with direct gaps over 1.2 eV, it missed the refractive index measured below the gap by 3% on average, while Abbe numbers were about a quarter too high, and absorption near the edge was often only half the measured."}, "notes": ["If p, d or f levels of Ir form a band edge, spin–orbit coupling mixes them, which can brighten a weak or forbidden transition, though not one that parity forbids, and can shrink the spread between polarisations.", "The onsets share the error of HSE06's gap. In our tests on nine compounds of Pd, Pt or Ir without moments, none an oxide, fluoride or chloride, HSE06 missed the measured gap by 0.3 eV on average, either way.", "Coordinates of k are in the reciprocal axes of the conventional cell.", "The remaining notes are on the crystal's structure and ground state.", "In an intermetallic compound, boride, carbide or silicide of a transition metal, the gap in r²SCAN can be too wide as well as too narrow.", "With spin–orbit coupling a gap in r²SCAN is usually too narrow, so it needn't be nearer the real one than the gap without."], "caution": "Some of these results are doubtful; see the notes after them.", "structure": {"cell": {"a": 6.902, "c": 8.755}, "sites": [["Ca", "2a", 0, 0, 0], ["Ir", "8i", 0.1598, 0.1598, 0.3989], ["In", "4c", 0, 0.5, 0], ["Ge", "8i", 0.1807, 0.1807, 0.6959]], "relaxed_in": "r²SCAN", "starting_structure": "a guess, made by putting other elements into another crystal's structure, and relaxing or resizing it with learned potentials"}, "values": {"refractive_index_at_long_wavelengths": 4.33, "electronic_permittivity": 18.8, "refractive_index_at_589_nm": 4.52, "refractive_index_at_589_nm_by_polarisation": {"across c": 4.61, "along c": 4.37}, "birefringence_at_long_wavelengths": 0.324, "birefringence_at_589_nm": 0.235, "abbe_number": null, "onset_of_direct_absorption_at_1_per_μm_eV": 0.91, "onset_above_band_gap_eV": 0.58, "onset_of_direct_absorption_at_10_per_μm_eV": 1.09, "direct_absorption_at_589_nm_per_μm": 26, "efficiency_of_an_ideal_solar_cell_0.5_μm_thick_by_direct_absorption_percent": 4.6}, "ground_state": {"method": "r²SCAN", "program": "dft", "energy_above_hull_meV_per_atom": 0, "magnetic_order": "none"}, "notes_on_the_results": {"notes": ["Every transition is moved up by 0.22 eV, which makes the least direct gap 0.90 eV, as in HSE06. The band gap in HSE06 is 0.33 eV, and without phonons nothing is absorbed between the two.", "The transition across r²SCAN's least direct gap, at a point near k = (0.29, 0, 0.29), is weak: its Kane energy 2|p|²/m is 0.09 eV, as a mean over polarisations (0.14 across c and 0.00 along c). The first transition at that point whose mean Kane energy is 1 eV or more lies 1.81 eV higher.", "Some polarisation reaches 1 per μm at 0.90 eV, and at 1.01 eV all of them do, a spread of 0.11 eV. By axis, it is first reached at 0.90 eV across c and 1.01 eV along c.", "Up to 8 eV, the mean ε₂, smoothed by 0.1 eV, has peaks of 23 at 2.8 eV and 22 at 3.4 eV.", "Light of 589 nm lies above the direct gap, so the index there is the real part of a complex one, which we haven't tested and which can change fast with the wavelength. The mean index rises by 0.6096 from 656 to 486 nm, for an Abbe number of 5.8, which doesn't count, since the crystal absorbs at or near those wavelengths.", "Sunlight (AM1.5G) offers 68.3 mA/cm² above the band gap of 0.33 eV, of which a film 500 nm thick on a mirror, with no reflection at its front, absorbs 51.8 by direct transitions. With only the radiative loss of a perfect absorber with that gap, a film's efficiency would be 4.6%.", "Spin–orbit coupling, which is left out, narrows the least direct gap by 0.18 eV, and may move the onsets by as much. A solar cell's efficiency could be far from this one."]}, "run_times": {"this_property": ["HSE06 single point with band energies, 3 runs (11 atoms, 75 k-points): from 34 s (bands at 12 k-points) to 49 s (bands at 11 k-points) on 16 vCPUs (AMD EPYC), summing to 2.0 min.", "r²SCAN single point with independent-particle optics (11 atoms, 144 k-points, 72-point k-mesh for the optics, 147 bands, k·p interpolation between the k-points): 72 s on 4 vCPUs (AMD EPYC).", "r²SCAN single point with independent-particle optics (11 atoms, 144 k-points, 1 k-point for the optics, 41 empty bands): 25 s on 4 vCPUs (AMD EPYC).", "Together these used 38 vCPU-minutes."]}}